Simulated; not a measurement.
{"formula": "Pb4Zr3TiO12", "space_group": "P1", "property": "piezoelectric response", "method": {"name": "r²SCAN, from the Berry phases and stresses of strained cells, the Born charges and the vibrations at Γ, at 0 K", "program": "dft", "known_error": "In our tests of r²SCAN on three crystals like wurtzite, d₃₃ was 2 to 20% from the measured one, and a soft crystal's coefficients, or those whose electrons' and atoms' parts largely cancel, can be much further off."}, "notes": ["The coefficients are the independent ones of one domain, in Voigt's notation, with x along a and y in the plane of a and b. e is for a held strain, and d for a free crystal.", "The values leave out spin–orbit coupling.", "The remaining notes are on the crystal's structure and ground state.", "In a wide-gap oxide of Ti, V, Nb, Ta, Mo or W, the gap in r²SCAN is typically 0 to 15% below the measured edge of absorption, by our tests.", "With spin–orbit coupling a gap in r²SCAN is usually too narrow, so it needn't be nearer the real one than the gap without."], "caution": "Some of these results are doubtful; see the notes after them.", "structure": {"cell": {"a": 5.81, "b": 5.876, "c": 10.075, "alpha": 73.4, "beta": 90.15, "gamma": 60.12}, "sites": [["Pb", "1a", 0, 0, 0], ["Pb", "1a", 0.2376, 0.5019, 0.7444], ["Pb", "1a", 0.4798, 0.0087, 0.476], ["Pb", "1a", 0.7277, 0.5178, 0.2364], ["Zr", "1a", 0.1369, 0.6946, 0.3721], ["Zr", "1a", 0.6442, 0.6903, 0.8777], ["Zr", "1a", 0.892, 0.1885, 0.6255], ["Ti", "1a", 0.3901, 0.1994, 0.1219], ["O", "1a", 0.0122, 0.8871, 0.5159], ["O", "1a", 0.0321, 0.3847, 0.0228], ["O", "1a", 0.0361, 0.3901, 0.4848], ["O", "1a", 0.2971, 0.8864, 0.7402], ["O", "1a", 0.3059, 0.9024, 0.2602], ["O", "1a", 0.3111, 0.3876, 0.2541], ["O", "1a", 0.5038, 0.9061, 0.0148], ["O", "1a", 0.5144, 0.39, 0.5116], ["O", "1a", 0.5263, 0.3901, -0.0004], ["O", "1a", 0.7748, 0.9036, 0.2382], ["O", "1a", 0.8227, 0.8853, 0.7706], ["O", "1a", 0.82, 0.3858, 0.7708]], "relaxed_in": "r²SCAN", "starting_structure": "a calculated one from the Materials Project"}, "values": {"largest_longitudinal_e_C_per_m2": 9.84, "largest_longitudinal_d_pC_per_N": null, "largest_shear_d_pC_per_N": null, "size_of_hydrostatic_d_pC_per_N": null, "largest_longitudinal_g_mV_m_per_N": 101, "largest_thickness_coupling_k2_percent": 57.7, "largest_shear_thickness_coupling_k2_percent": 76.5, "largest_clamped_film_e31f_C_per_m2": null, "largest_harvesting_figure_GPa": null, "e_C_per_m2": {"e11": 1.25, "e12": -0.09, "e13": -0.27, "e14": 0.83, "e15": -5.77, "e16": 5.88, "e21": 2.46, "e22": 4.84, "e23": 2.74, "e24": 1.11, "e25": 0.64, "e26": -0.46, "e31": -2.94, "e32": 1.6, "e33": -3.23, "e34": 4.99, "e35": -0.09, "e36": 0.27}, "d_pC_per_N": null}, "ground_state": {"method": "r²SCAN", "program": "dft", "energy_above_hull_meV_per_atom": 35, "magnetic_order": "none"}, "notes_on_the_results": {"notes": ["Elastic constants, with the atoms free and no field: C₁₁ = 199, C₁₂ = 43.1, C₁₃ = 57.9, C₂₂ = 130, C₂₃ = 39.5, C₃₃ = 200, C₄₄ = 34.6, C₅₅ = 36.1 and C₆₆ = 39.9 GPa, among others.", "The longitudinal e is largest in size along (x, y, z) = (0.67, −0.46, 0.58), at −9.84 C/m². Of that, +0.30 comes from the electrons with the atoms held, and −10.14 from the atoms' shifts.", "A plate's most nearly longitudinal thickness vibration has a coupling k² of up to 57.7%, with the plate's normal along (x, y, z) = (−0.62, −0.57, 0.54). Along it, the static permittivity with the cell held is 68.7, and the stiffness against stretching is 86 GPa. A shear thickness vibration's k² is up to 76.5%, with the normal along (x, y, z) = (−0.93, 0.22, 0.31). Its motion is along (x, y, z) = (0.07, 0.86, −0.51), with an e of 7.52 C/m² in size and a stiffness at zero field of 15.5 GPa. The static permittivity along that normal is 127.", "A clamped film's transverse coefficient e₃₁,f is too unsure to count as a result, since a small error in the forces would change it by more than a quarter.", "The strain coefficients d are too unsure to count one by one, since together they would change by more than a quarter with C₁₁, C₂₂, … C₆₆ each 1 GPa stiffer and the vibrations stiffer by their likely error. Most of that change comes from the vibrations, the lowest of which is at 31 cm⁻¹. So stiffened, the largest longitudinal d would be 237 pC/N and the largest shear coefficient would be 523 pC/N. A plate's largest voltage coefficient g is less sensitive, and is 101 mV m/N in size, with the field along (x, y, z) = (−0.42, −0.72, 0.55). The hydrostatic coefficient is too unsure to count as a result, since a small error in the forces would change it by more than a quarter.", "Those oversensitive figures came out as follows: e₃₁,f 21.12 C/m², e₃₁,f²/ε 84.1 GPa, the largest longitudinal d 530.5 pC/N, the largest shear coefficient 1253.2 pC/N and the hydrostatic coefficient 71.3 pC/N."]}, "run_times": {"this_property": ["r²SCAN DFPT Γ-point phonons, permittivity and Born charges with their ground state (20 atoms, 32 k-points, further k-points of its own for the field's response): 1.8 min on 16 vCPUs (AMD EPYC).", "r²SCAN DFPT Γ-point phonons with their ground state (20 atoms, 140 k-points): 4.0 min on 16 vCPUs (AMD EPYC).", "r²SCAN single point with Berry-phase polarisation, 13 runs (20 atoms, 75 k-points): 50 to 79 s each on 16 vCPUs (AMD EPYC), summing to 13 min.", "Together these used 5.1 vCPU-hours."]}}